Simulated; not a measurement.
{"formula": "Y5SiSe5", "space_group": "C2/m", "property": "plasma frequency and Fermi velocity", "method": {"name": "r²SCAN+rVV10", "program": "The DFT code and BoltzTraP2 26.3.1", "known_error": "In our tests on 28 metals, its plasma frequencies missed the measured ones by 13% in the median and were mostly too high, most of all in the magnets Fe and FeSn, at 1.7 and 2.6 times the measured."}, "notes": ["BoltzTraP2 interpolated the bands from 1513 irreducible k-points. The sums over the Fermi surface are at 300 K, without spin–orbit coupling. The plasma frequency is Drude's, unscreened. All electrons are taken to have one mean free path λ, which isn't calculated. Correlations that make electrons heavier are left out."], "values": {"plasma_frequency_eV": 2.85, "rms_fermi_velocity_1e5_m_per_s": 6.34, "resistivity_times_mean_free_path_1e-16_ohm_m2": 39.1, "lowest_plasma_frequency_eV": 2.56, "highest_plasma_frequency_eV": 3.22, "resistivity_times_mean_free_path_along_best_axis_1e-16_ohm_m2": 31.3, "resistivity_times_mean_free_path_along_worst_axis_1e-16_ohm_m2": 48.0}, "structure": {"cell": {"a": 12.918, "b": 5.738, "c": 8.125, "beta": 108.43}, "sites": [["Y", "2a", 0, 0, 0], ["Y", "4i", 0.338, 0, 0.6701], ["Y", "4i", 0.3412, 0, 0.1703], ["Si", "2b", 0, 0.5, 0], ["Se", "2d", 0, 0.5, 0.5], ["Se", "4i", 0.1706, 0, 0.3345], ["Se", "4i", 0.1697, 0, 0.8357]], "relaxed_in": "r²SCAN+rVV10", "starting_structure": "a calculated one from the Alexandria database"}, "ground_state": {"method": "r²SCAN+rVV10", "program": "dft", "energy_above_hull_meV_per_atom": 0, "magnetic_order": "none"}, "notes_on_the_results": {"notes": ["The plasma frequency is 3.22 eV along b, 2.72 at 20° from [101] and 2.56 at 7° from [10−1], with a root mean square of 2.85. On their own k-mesh, these sums have 0.20 states per eV and atom at the Fermi level.", "The resistivity times λ is 31.3 × 10⁻¹⁶ Ω m² along b, 42.0 at 10° from [101] and 48.0 at 17° from [10−1], with a harmonic mean of 39.1."]}, "run_times": {"this_property": ["r²SCAN+rVV10 single point with band energies, 7 runs (11 atoms, 200 k-points): from 18 s (bands at 85 k-points) to 49 s (bands at 1,513 k-points) on 16 vCPUs (AMD EPYC), summing to 3.2 min.", "BoltzTraP2, band interpolation and Boltzmann transport, 4 runs (11 atoms, 3 bands): from 3 s (85 irreducible k-points) to 9 s (1,513 irreducible k-points) on 4 vCPUs (Intel Xeon), summing to 18 s.", "Together these used 53 vCPU-minutes."]}}